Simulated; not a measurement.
{"formula": "FeSO4·H2O", "space_group": "C2/c", "property": "relaxed structure and ground state", "method": {"name": "LDA", "program": "dft", "in_general": "The crystal is relaxed with density functional theory in a plane-wave PAW code, using LDA, the local density approximation, with spin. DFT starts from a learned potential's guess (PET-MAD or PET-OMat) where that lies near the starting structure, and from the starting structure too where the guess goes far. A few collinear magnetic orders are tried wherever a moment survives, and the relaxation keeps the starting symmetry unless such an order lowers it. All this is at 0 K, for perfectly ordered crystals, without zero-point energy, spin–orbit coupling, a Hubbard U or long-range dispersion forces.", "caveats": ["The ground state's runs didn't search the filling of the open d or f shell, so a state of lower energy, perhaps with a gap, may have been missed.", "Its PAW files were made for PBE, and in tests two programs' LDA formation energies typically differed by 0.01 eV per atom, and by 0.02 in oxides."]}, "caution": "Some of these results are doubtful; see the notes after them.", "structure": {"cell": {"a": 6.659, "b": 7.758, "c": 7.388, "beta": 117.12}, "sites": [["Fe", "4c", 0.25, 0.25, 0], ["H", "8f", 0.0936, 0.0396, 0.7045], ["S", "4e", 0, 0.4105, 0.25], ["O", "4e", 0, 0.8859, 0.25], ["O", "8f", 0.0134, 0.3033, 0.0921], ["O", "8f", 0.2042, 0.4768, 0.8426]], "relaxed_in": "LDA", "starting_structure": "a measured one from the Crystallography Open Database", "before_relaxation": {"space_group": "C2/c", "cell": {"a": 7.116, "b": 7.518, "c": 7.599, "beta": 116.31}, "sites": [["Fe", "4c", 0.25, 0.25, 0], ["H", "8f", 0.0475, 0.0166, 0.6871], ["S", "4e", 0, 0.3962, 0.25], ["O", "4e", 0, 0.8989, 0.25], ["O", "8f", 0.0289, 0.2839, 0.1058], ["O", "8f", 0.1868, 0.4918, 0.8499]]}}, "values": {"volume_Å3_per_atom": 9.44, "density_g_per_cm3": 3.32, "formation_energy_eV_per_atom": -1.421, "band_gap_eV": 0.0, "magnetic_order": "antiferromagnetic", "net_spin_moment_μB_per_formula_unit": 0.0, "largest_atomic_spin_moment_μB": 3.27}, "measured": ["Measured at 298 K: a = 7.116 Å, b = 7.518 Å, c = 7.599 Å and β = 116.31° (Kaduk, Acta Crystallographica B, 2002; COD 2103101). The relaxed volume is 6.8% smaller. In the measured cell, the relaxed fractional coordinates put every atom but H within 0.20 Å of its measured place, and every H within 0.35 Å. A measured place of H is often rough, above all where it was found with X-rays, which hardly see H and put it too near the atom that it is bonded to."], "notes_on_the_results": {"notes": ["Relaxed FeSO₄·H₂O: space group C2/c, 18 atoms in the primitive cell, 9.44 Å³ per atom, 3.32 g/cm³", "Neighbours: Fe has 6 O (2 at 2.02, 2 at 2.05 and 2 at 2.12 Å) [FeO₆ octahedron, angles 86 to 94°]. H has 1 O at 1.01 Å, and faces 1 O at 1.61 Å (O–H···O 161°). S has 4 O (2 at 1.47 and 2 at 1.49 Å). O1 has 2 H at 1.01 Å (110° apart) and 2 Fe at 2.12 Å (Fe–O–Fe 120°). O2 has 1 S at 1.47 Å and 1 Fe at 2.02 Å (S–O–Fe 136°). O3 has 1 S at 1.49 Å and 1 Fe at 2.05 Å (S–O–Fe 129°). The shortest Fe–Fe distance is 3.68 Å.", "DFT ends in this structure both from the starting structure and from a learned potential's guess.", "Formation energy: −1.421 eV per atom, from hcp Fe (space group P6_3/mmc; LDA puts this form 160 meV per atom lower than bcc Fe), H₂ molecules, orthorhombic S₈ (space group Fddd) and O₂ molecules.", "Magnetism: antiferromagnetic, with no net moment. Spins are opposed in half of the Fe–Fe pairs at 3.68 Å and in all at 5.11 Å. The moments within atomic spheres, whose radii are about 0.4 of each atom's shortest bond and so grow with it, are Fe ±3.27; O1 ±0.04 and 0.00; O2 ±0.03 μB.", "This is the lowest state found from 15 collinear starts. On the structure relaxed from parallel spins, rougher runs with fewer k-points give the states these energies in meV per Fe, by the share of Fe–Fe pairs that are opposed: none at 3.68 Å and half at 5.11 Å, −3.8; none at 3.68 Å and all at 5.11 Å, −3.7; parallel, 0; this order (half at 3.68 Å and all at 5.11 Å), +0.6; all at 3.68 Å and all at 5.11 Å, +7.4. With each relaxed and with the full k-points, this state lies 5.4 meV per Fe below parallel spins. The order that is lowest in the list ends 1.4 meV per Fe above this one. The list leaves out further states, from +4.6 up.", "This order shifts atoms by up to 0.05 Å, which is averaged out in the structure above.", "Band gap (LDA): none, or under 0.05 eV, as the valence and conduction bands touch or nearly do. They are at most 0.01 eV apart, and the search goes no further. The density of states at the Fermi level, averaged over about 0.1 eV, is 0.87 per eV per atom."]}, "run_times": {"this_calculation": ["LDA single point, 9 runs (18 atoms): from 7 s (128 k-points, light settings) to 20 s (288 k-points) on 4 vCPUs (AMD EPYC), summing to 1.8 min.", "LDA single point, 17 runs (spin-polarised): from 6 s (36 atoms, 64 k-points, light settings) to 1.8 min (36 atoms, 384 k-points) on 16 vCPUs, summing to 6.5 min.", "LDA relaxation, 8 runs: from 7 s (18 atoms, 96 k-points, spin-polarised, 2 steps) to 74 s (36 atoms, 384 k-points, spin-polarised, 5 steps) on 16 vCPUs (AMD EPYC), summing to 3.6 min.", "LDA single point with band energies (36 atoms, 384 k-points, bands at 191 k-points, spin-polarised): 2.2 min on 16 vCPUs (AMD EPYC).", "Together these used 3.4 vCPU-hours."]}}